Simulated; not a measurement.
{"formula": "PbHSe", "space_group": "P2_1/c", "property": "spin–orbit splittings at the band edges", "method": {"name": "r²SCAN with spin–orbit coupling", "program": "dft", "known_error": "In our tests on 11 semiconductors with no atom heavier than tellurium, r²SCAN's split-off energies were typically 5% under the measured ones (in Carrier and Wei, arXiv:cond-mat/0403409), while its gaps are usually too narrow, and its spin splittings have had only one test against measurement (Sakano et al., arXiv:1205.3005)."}, "notes": ["The bands, and so the gap, were made self-consistent with spin–orbit coupling, with no atom moved.", "The crystal has an inversion, which with time reversal keeps every level twofold, so no band's spins are split.", "Coordinates of k are in the reciprocal axes of the conventional cell.", "The remaining notes are on the crystal's structure and ground state.", "Without spin–orbit coupling, the gap in r²SCAN+rVV10 of a compound of Pb, Bi or Po can be far wider than the real one, as it is in PbTe and Bi₂Te₃.", "With spin–orbit coupling a gap in r²SCAN+rVV10 is usually too narrow, so it needn't be nearer the real one than the gap without."], "values": {"r²SCAN_gap_without_the_coupling_eV": 1.62, "r²SCAN_gap_with_the_coupling_eV": 1.15, "valence_top_at": "near k = (0.17, 0, 0.17)", "conduction_bottom_at": "near k = (0.33, 0, 0.17)", "valence_spin_splitting_meV": 0, "valence_spin_splitting_coefficient_α_eV_Å": 0, "conduction_spin_splitting_meV": 0, "conduction_spin_splitting_coefficient_α_eV_Å": 0}, "structure": {"cell": {"a": 8.574, "b": 4.354, "c": 8.711, "beta": 90.17}, "sites": [["Pb", "4e", 0.1662, 0.2488, 0.3748], ["H", "4e", 0.4685, 0.5422, 0.5211], ["Se", "4e", 0.1598, 0.7495, 0.1251]], "relaxed_in": "r²SCAN+rVV10", "starting_structure": "a calculated one from the Alexandria database"}, "ground_state": {"method": "r²SCAN+rVV10", "program": "dft", "energy_above_hull_meV_per_atom": 85, "magnetic_order": "none"}, "notes_on_the_results": {"notes": ["Without the coupling, neither edge is a threefold level that lies clear of the other bands, so no split-off energy is given."]}, "run_times": {"this_property": ["r²SCAN single point, 2 runs (12 atoms): 15 s (36 k-points) and 25 s (108 k-points) on 4 vCPUs (Intel Xeon).", "r²SCAN single point with band energies, 2 runs (12 atoms, 36 k-points): 9 s (bands at 86 k-points) and 24 s (bands at 50 k-points) on 16 vCPUs (Intel Xeon).", "r²SCAN single point with band energies, 4 runs (12 atoms, 36 k-points): from 8 s (bands at 10 k-points) to 24 s (bands at 43 k-points) on 4 vCPUs, summing to 56 s.", "r²SCAN+SOC single point with band energies (12 atoms, 36 k-points, with a search for the band edges over many further k-points): 25 s on 16 vCPUs (Intel Xeon).", "Together these used 22 vCPU-minutes."]}}